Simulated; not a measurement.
{"formula": "BaHfN2", "space_group": "I-42d", "property": "spin–orbit splittings at the band edges", "method": {"name": "r²SCAN with spin–orbit coupling", "program": "dft", "known_error": "In our tests on 11 semiconductors with no atom heavier than tellurium, r²SCAN's split-off energies were typically 5% under the measured ones (in Carrier and Wei, arXiv:cond-mat/0403409), while its gaps are usually too narrow, and its spin splittings have had only one test against measurement (Sakano et al., arXiv:1205.3005)."}, "notes": ["The bands, and so the gap, were made self-consistent with spin–orbit coupling, with no atom moved.", "Coordinates of k are in the reciprocal axes of the conventional cell.", "The remaining notes are on the crystal's structure and ground state.", "The gap in r²SCAN is typically 20 to 30% too narrow, by our tests."], "caution": "The crystal's structure or ground state is in some doubt; see the notes after the results.", "values": {"r²SCAN_gap_without_the_coupling_eV": 2.66, "r²SCAN_gap_with_the_coupling_eV": 2.59, "valence_top_at": "Γ", "conduction_bottom_at": "near k = (0.73, 0, 0)", "valence_spin_splitting_meV": 0, "valence_spin_splitting_coefficient_α_eV_Å": "under 0.05", "conduction_spin_splitting_meV": 24}, "measured": ["Measured on BaHfN2 (P4/nmm): band gap 2.17 eV (polycrystal, optical absorption edge)."], "structure": {"cell": {"a": 5.957, "c": 8.632}, "sites": [["Ba", "4a", 0, 0, 0], ["Hf", "4b", 0, 0, 0.5], ["N", "8d", 0.3466, 0.25, 0.125]], "relaxed_in": "r²SCAN", "starting_structure": "a calculated one from the Alexandria database"}, "ground_state": {"method": "r²SCAN", "program": "dft", "energy_above_hull_meV_per_atom": 68, "magnetic_order": "none"}, "notes_on_the_results": {"notes": ["Without the coupling, neither edge is a threefold level that lies clear of the other bands, so no split-off energy is given.", "Spins at the valence edge: the band's two branches lie within 1 meV of each other. Near Γ they have no splitting that is linear in k, or one with a coefficient under 0.05 eV Å. The fit gives about 0.031, which is too small to be resolved here.", "Spins at the conduction edge: the band's two branches lie 24 meV apart. The edge is a valley away from the k-points at which time reversal makes them meet, so it has no linear coefficient.", "The remaining notes are on the crystal's structure and ground state.", "The crystal lies 68 meV per atom above another structure of this formula, one from the Materials Project in space group P4/nmm."]}, "run_times": {"this_property": ["r²SCAN+SOC single point with band energies (8 atoms, 75 k-points, with a search for the band edges over many further k-points): 20 s on 16 vCPUs (AMD EPYC)."]}}